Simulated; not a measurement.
{"material": "amorphous W₆₂B₃₈", "nominal_atomic_percent": {"B": 38.0, "W": 62.0}, "how_its_cells_were_made": "The learned potential PET-MAD-S 1.6 cooled 6 melts of about 100 atoms (starting temperature 4500 K) at 120 K/ps, with its pressure corrected to DFT's, to 45% of their starting temperature, and then to 300 K in a few ps. VASP, in r²SCAN at one k-point, without spin, then relaxed each glass's atoms and volume at 0 K. So fast a quench leaves more disorder than a real glass has, and the composition may really crystallise or unmix.", "cell": "Number 6 of 6. One cell's values scatter about the glass's.", "atoms_in_the_cell": {"B": 38, "W": 62}, "structure": {"method": "A learned potential's quench, relaxed in r²SCAN by VASP.", "cubic_cell_side_angstrom": 10.717, "positions_angstrom": {"B": [[6.42, 5.56, 7.89], [2.36, 8.86, 0.58], [9.0, 0.21, 9.0], [2.74, 3.72, 7.16], [8.72, 6.52, 5.22], [9.95, 4.45, 8.26], [1.0, 7.58, 3.39], [4.89, 1.22, 5.27], [0.0, 8.8, 7.24], [2.83, 3.45, 0.9], [2.54, 6.78, 6.04], [0.53, 4.12, 9.5], [1.29, 1.16, 6.36], [8.85, 0.67, 0.02], [5.95, 0.31, 0.95], [7.72, 2.81, 6.14], [6.48, 5.9, 1.65], [4.12, 3.06, 2.06], [5.07, 6.36, 2.61], [5.21, 10.27, 10.28], [0.71, 0.73, 3.56], [2.25, 5.57, 0.92], [5.06, 0.33, 8.61], [10.0, 3.45, 2.88], [6.21, 2.44, 4.91], [6.41, 3.99, 0.86], [1.17, 5.68, 10.24], [1.41, 8.67, 9.76], [8.21, 7.4, 9.6], [8.28, 4.99, 4.12], [4.33, 3.45, 7.57], [2.2, 2.53, 5.86], [7.55, 8.22, 8.25], [4.11, 7.82, 6.33], [4.9, 6.21, 9.59], [7.68, 3.54, 10.46], [2.05, 6.47, 4.2], [9.89, 6.03, 1.62]], "W": [[2.61, 4.48, 2.98], [5.13, 8.36, 8.73], [1.66, 2.03, 10.18], [2.64, 8.65, 4.71], [4.46, 5.04, 0.81], [2.84, 4.19, 9.4], [3.85, 10.14, 1.66], [0.76, 10.44, 0.15], [0.36, 2.52, 4.58], [8.42, 4.56, 1.85], [4.5, 10.06, 6.55], [1.03, 5.88, 7.95], [8.22, 7.41, 1.13], [7.44, 1.92, 1.46], [6.64, 4.75, 5.76], [5.49, 3.81, 9.28], [7.88, 3.75, 8.15], [2.9, 7.05, 9.97], [8.73, 8.86, 6.1], [4.34, 1.79, 0.14], [9.12, 1.31, 6.88], [3.01, 7.31, 2.23], [4.19, 3.4, 5.35], [0.53, 4.12, 1.12], [6.96, 5.74, 10.17], [0.54, 0.12, 8.21], [4.08, 5.72, 7.41], [10.18, 1.61, 1.78], [1.21, 9.67, 2.59], [0.7, 2.94, 7.53], [0.51, 10.07, 5.48], [6.81, 0.1, 5.05], [6.95, 1.42, 9.67], [9.7, 2.44, 9.7], [7.1, 6.85, 3.6], [5.93, 1.95, 7.14], [9.66, 5.67, 10.09], [5.18, 1.34, 3.01], [6.94, 9.71, 2.5], [5.1, 8.68, 3.92], [3.14, 10.16, 9.45], [7.08, 10.24, 7.61], [0.26, 7.17, 5.69], [2.22, 8.36, 7.58], [9.9, 8.63, 9.27], [7.4, 9.48, 10.28], [6.38, 7.53, 6.34], [9.58, 4.36, 5.97], [8.63, 6.34, 7.63], [9.23, 0.03, 3.95], [8.23, 2.64, 4.01], [5.87, 4.11, 3.11], [3.15, 1.54, 7.71], [2.81, 0.69, 4.67], [5.36, 7.81, 0.84], [2.27, 1.67, 2.19], [0.54, 7.48, 0.89], [9.33, 9.74, 1.39], [1.74, 4.74, 5.56], [10.65, 5.44, 3.58], [4.3, 6.13, 4.68], [9.58, 8.15, 3.57]]}}, "density": {"method": "The volume that VASP's r²SCAN gave after the learned potential's quench.", "known_error": "Against 31 measured amorphous metals it was 3% high on average, and its root-mean-square error in a change was 9%.", "g_per_cm3": 15.9}, "resistivity": {"method": "Calculated by the Kubo–Greenwood formula, in r²SCAN without spin, by our plane-wave PAW DFT code, at 500 eV on a shifted 3×3×3 mesh. The formula's delta function is broadened to a half-width of 0.1 eV at 1/e of its height. The conductivity is averaged over the axes. The structure is VASP's relaxed one, with no thermal motion, so the temperature enters only by the Fermi function. Spin–orbit coupling, localisation beyond the cell, and a real sample's impurities, voids and surfaces are left out.", "known_error": "It narrowly missed our bar on 93 measured amorphous metals with under 40% of Mn, Fe and Co. It was about 10% low on average, and the root-mean-square error of the logarithm was 26% (32% among films), against 53% for one constant. By a split made afterwards, the 71 that are based on transition metals give 21% against 28%, with 83% of clearly different pairs in the right order, where our bar is 85%. All ten that measure over 300 µΩ cm came out at 0.4 to 0.7 of that. Only one of the 93 held nitrogen, and none was a boride or phosphide of an early transition metal.", "cautions": ["Some of these results are doubtful; see the notes after them."], "at_300_k_microohm_cm": 198.0, "at_other_broadenings_microohm_cm": {"0.05 eV": 231.0, "0.2 eV": 170.0, "0.4 eV": 156.0}, "notes_on_the_results": {"cautions": ["In this cell, the program found no broadening at which the conductivity is level at 300 K.", "Among the checked alloys that were calculated at 100 to 200 µΩ cm, one constant did as well as this method (22%), so a small difference from another such alloy may not be real."]}}, "density_of_states": {"method": "Our sums over the same levels, in r²SCAN without spin, by our plane-wave PAW DFT code, each broadened by exp(−x²/s²) with s = 0.15 eV, and counting both spins.", "known_error": "It wasn't checked against measurements. A measured Sommerfeld coefficient is larger than the bare one, by the electrons' coupling to vibrations and spins.", "at_the_fermi_level_per_ev_and_atom": 0.39}, "run_times": ["r²SCAN ground state and Kubo–Greenwood sums in our DFT code (100 atoms): 139 s on 16 vCPUs (AMD EPYC)."]}